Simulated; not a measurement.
{"formula": "EuGa", "space_group": "C2/m", "property": "Mössbauer parameters", "of": {"nucleus": "151Eu"}, "method": {"name": "r²SCAN", "program": "dft", "known_error": "In our tests its isomer shifts missed 26 measured ones by 1.3 mm/s on average, of a range of 14."}, "notes": ["The parameters are for atoms at rest. Velocities are for the γ ray of 21.54 keV. The coupling is eQVzz, for the ground level's tabulated quadrupole moment Q of +903 mb (Stone, IAEA, INDC(NDS)-0833, 2021). A site's number counts its element's sites in the structure's order.", "The isomer shift is against EuF₃, from the density at the nucleus by a straight line that is fitted to the measured shifts of 26 sites. It spreads the shifts of Eu(II) about half as widely again as they are measured. For Eu(III) it has held only in oxides and a fluoride. Beside Cl and Br, r²SCAN left that ion partly divalent, and its shift 4 mm/s too low. We haven't compared this nucleus's calculated couplings with measured ones.", "Spin–orbit coupling is left out, which can move the gradients at and beside Eu. In our tests it moved some heavy elements' by next to nothing, and Bi's in Bi₂Se₃ by over half.", "The gradients are those of the magnetic state, whose order, uneven filling of the orbitals or slight distortion can give a site a gradient or an asymmetry that the structure's symmetry forbids.", "In a metal, Eu that is really trivalent or of intermediate valence can come out too nearly divalent, with a shift that is several mm/s too low.", "The remaining notes are on the crystal's structure and ground state.", "r²SCAN puts Eu's filled 4f levels too high, which narrows the gap of a compound of divalent Eu or closes it, and its volume can be 5% too small.", "r²SCAN can choose the wrong magnetic order in a metal."], "caution": "The crystal's structure or ground state is in some doubt; see the notes after the results.", "values": {"sites": {"Eu1": {"isomer_shift_mm_per_s": -7.6, "quadrupole_coupling_mm_per_s": 11.23, "Vzz_1e21_V_per_m2": 8.94, "asymmetry": 0.63, "Vzz_axis": "at 89° to its shortest bond (to Ga)"}, "Eu2": {"isomer_shift_mm_per_s": -7.1, "quadrupole_coupling_mm_per_s": 8.61, "Vzz_1e21_V_per_m2": 6.85, "asymmetry": 0.04, "Vzz_axis": "along b"}}, "mean_isomer_shift_mm_per_s": -7.3}, "structure": {"cell": {"a": 10.698, "b": 6.975, "c": 5.624, "beta": 100.01}, "sites": [["Eu", "4i", 0.1192, 0, 0.2505], ["Eu", "4i", 0.3303, 0, 0.8107], ["Ga", "8j", 0.0946, 0.3078, 0.6818]], "relaxed_in": "r²SCAN", "starting_structure": "a measured one from the Crystallography Open Database"}, "ground_state": {"method": "r²SCAN", "program": "dft", "energy_above_hull_meV_per_atom": 0, "magnetic_order": "antiferromagnetic"}, "notes_on_the_results": {"notes": ["No hyperfine field is given, since in our tests at Eu and Gd its contact part was 3 to 8 times the whole measured field.", "The remaining notes are on the crystal's structure and ground state.", "Its volume ends 6% smaller than in the measured structure from which it began, which is beyond the usual error.", "The crystal's relaxation began in space group P-1 with 8 atoms in the primitive cell, and ended within 0.03 Å of the higher symmetry of space group C2/m."]}, "run_times": {"this_property": ["r²SCAN single point with electric field gradients, 2 runs (16 atoms, spin-polarised): 86 s (224 k-points) and 3.0 min (480 k-points) on 16 vCPUs (AMD EPYC)."]}}